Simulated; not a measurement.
{"formula": "La2Cu2O5", "space_group": "C2/m", "property": "lattice thermal conductivity", "of": {"temperature_K": 300}, "method": {"name": "the phonons' Boltzmann equation with three-phonon, four-phonon and isotope scattering but none by spins, and wave-like tunnelling between branches, on forces from r²SCAN", "program": "The DFT code, phono3py 4.13 and FourPhonon 1.3, with our own scripts for the force constants", "known_error": "In our test of r²SCAN near 300 K on 44 crystals that are bonded in three dimensions, it lay typically 13% above single crystals' measured values and 50% above polycrystals', and one in ten was off by a factor of 2. None of those was a metal or a magnet, or held hydrogen."}, "notes": ["The crystal is taken as perfectly ordered, and any mixing of its elements on one kind of site, as in a solid solution, would usually lower the conductivity, and greatly if their masses differ widely.", "The conductivity is a mean over directions, for the perfect lattice as it is at 0 K, whether or not that survives to this temperature.", "The force constants were fitted to the forces in 78 randomly displaced supercells, with Born charges found by perturbation theory with PBEsol+U, on the crystal as relaxed in that, with a U of 7 eV on Cu.", "The strongest bonds set the cubic forces' share, which says little of a loosely held atom.", "The carriers' medians are weighted by the heat that each mode carries, and that of the free path needn't be the product of the other two. These medians follow whichever modes still carry the heat, so more scattering can raise them.", "Branches are counted from the lowest at each wavevector.", "The phonons' mesh has 1,430 wavevectors, and a listed mode's share of the heat is that of all its equivalent wavevectors together. The modes nearest Γ also stand for the longer waves that the mesh misses, so their shares, and those of the lowest frequencies, depend on the mesh.", "Tunnelling between branches is in the conductivity, and is left out of the shares of the heat and of the medians.", "The heat capacity and the diffusivity too are the vibrations' alone.", "Wavevectors q are in the reciprocal axes of the conventional cell.", "The remaining notes are on the crystal's structure and ground state.", "r²SCAN can choose the wrong magnetic order, or give one to a crystal that really has none."], "caution": "The crystal's structure or ground state is in some doubt; see the notes after the results.", "structure": {"cell": {"a": 13.105, "b": 4.032, "c": 5.105, "beta": 110.34}, "sites": [["La", "4i", 0.3811, 0, 0.6791], ["Cu", "4i", 0.0955, 0, 0.7923], ["O", "2a", 0, 0, 0], ["O", "4i", 0.185, 0, 0.5765], ["O", "4i", 0.4123, 0, 0.2077]], "relaxed_in": "r²SCAN", "starting_structure": "a calculated one from the Alexandria database"}, "values": {"conductivity_W_per_m_K": 5.2, "conductivity_by_axis_W_per_m_K": {"a": 5.2, "b": 6.3, "c": 4.8}, "principal_conductivities_W_per_m_K": [3.7, 5.7, 6.3], "isotopically_pure_conductivity_W_per_m_K": 5.2, "conductivity_in_100_nm_grains_W_per_m_K": 3.5, "conductivity_by_axis_within_one_100_nm_grain_W_per_m_K": {"a": 3.0, "b": 4.5, "c": 3.2}, "frequency_below_which_heat_is_carried_in_100_nm_grains_cm-1": {"50%": 79, "90%": 291}, "percent_of_heat_by_the_lowest_three_branches_in_100_nm_grains": 63, "lattice_thermal_diffusivity_mm2_per_s": 2.1, "isochoric_heat_capacity_MJ_per_m3_K": 2.49, "heat_carriers": {"median_free_path_nm": 30, "median_speed_km_per_s": 2.8, "median_lifetime_ps": 9.4, "percent_of_heat_capacity_that_carries_half_the_heat": 0.76}, "frequency_below_which_heat_is_carried_cm-1": {"50%": 60, "90%": 207}, "percent_of_heat_by_frequency_cm-1": {"0 to 50": 42, "50 to 100": 32, "100 to 150": 10, "150 to 200": 5, "200 to 250": 3, "250 to 300": 2, "300 to 350": 2, "over 350": 4}, "percent_of_heat_by_branch": {"1": 22, "2": 33, "3": 20, "4": 5, "5": 3, "6": 1, "7 to 27": 16}, "modes_that_carry_the_most_heat": [{"branch": 2, "at": "q = (0, 1/13, 0)", "equivalent_wavevectors": 2, "frequency_cm-1": 25, "speed_km_per_s": 3.9, "lifetime_ps": 170, "percent_of_heat": 4.9}, {"branch": 2, "at": "q = (1/5, 0, −1/11)", "equivalent_wavevectors": 2, "frequency_cm-1": 27, "speed_km_per_s": 3.9, "lifetime_ps": 120, "percent_of_heat": 2.9}, {"branch": 1, "at": "q = (1/5, 0, 0)", "equivalent_wavevectors": 2, "frequency_cm-1": 14, "speed_km_per_s": 2.5, "lifetime_ps": 260, "percent_of_heat": 2.4}, {"branch": 3, "at": "q = (1/5, 0, 0)", "equivalent_wavevectors": 2, "frequency_cm-1": 29, "speed_km_per_s": 5.3, "lifetime_ps": 57, "percent_of_heat": 2.3}, {"branch": 2, "at": "q = (1/5, 0, 0)", "equivalent_wavevectors": 2, "frequency_cm-1": 16, "speed_km_per_s": 3.3, "lifetime_ps": 130, "percent_of_heat": 2.0}, {"branch": 3, "at": "q = (1/5, 1/13, −1/11)", "equivalent_wavevectors": 4, "frequency_cm-1": 61, "speed_km_per_s": 6.1, "lifetime_ps": 15, "percent_of_heat": 1.6}, {"branch": 3, "at": "q = (1/5, 0, −1/11)", "equivalent_wavevectors": 2, "frequency_cm-1": 41, "speed_km_per_s": 5.8, "lifetime_ps": 28, "percent_of_heat": 1.5}, {"branch": 1, "at": "q = (0, 0, 1/11)", "equivalent_wavevectors": 2, "frequency_cm-1": 17, "speed_km_per_s": 2.8, "lifetime_ps": 110, "percent_of_heat": 1.4}], "heat_capacity_weighted_anharmonic_linewidth_percent_of_frequency": 2.8, "cubic_forces_at_classical_thermal_displacements_percent_of_harmonic": 17, "four_phonon_percent_of_heat_carrying_phonons_scattering": 5, "tunnelling_percent_of_conductivity": 6}, "ground_state": {"method": "r²SCAN", "program": "dft", "energy_above_hull_meV_per_atom": 26, "magnetic_order": "antiferromagnetic"}, "notes_on_the_results": {"notes": ["The direction of the lowest principal value lies 30° from the normal to a and b.", "The forces are those of the antiferromagnetic state that was calculated, at 0 K. Its spins then have less symmetry than the crystal, so the fit averages the force constants over their domains, and misses the harmonic forces by 0.5%. Heat that the spins carry is left out, and so is their scattering of phonons. That scattering would lower the lattice's part, above all where the spins are disordered. In our test at 300 K, MnF₂, MnO and MnTe, and NiO and Fe₂O₃ with a U, came out at 0.7 to 1.4 times their measured conductivities, but Cr₂O₃ at 3.4 times.", "The conductivity would be 6% higher without four-phonon scattering, and 1% higher in the relaxation-time approximation.", "Our own correction for the longest sound waves, which phono3py's mesh samples poorly, gives 12% of the conductivity.", "The grains' walls are taken to scatter every phonon. The conductivity in grains includes 0.29 W/(m K) of tunnelling, which was calculated again with the walls' scattering added to the modes' widths. The values by axis within one grain include tunnelling.", "Tunnelling isn't calculated again for the mean values without four-phonon scattering and with one isotope of each element, but is held at 0.29 W/(m K).", "By the fitted force constants, the lowest optical mode at Γ is 86 cm⁻¹, with 65% of its kinetic energy on La and 31% on Cu; and the lowest mode of the waves that double the cell, at the zone-boundary point q = (1, 0, 0), is 42 cm⁻¹, moving the atoms mostly along c, with 60% of its kinetic energy on La, 25% on Cu and 14% on O. A mode can be low because its atoms are heavy, so these shares needn't show which atom is held most loosely.", "A separate calculation of its harmonic spectrum, by frozen waves, found no imaginary mode at its own wavevectors.", "The remaining notes are on the crystal's structure and ground state.", "Another structure of this formula, a measured one (COD 2005541) in space group Pbam, lies 10 meV per atom below the crystal.", "Without a U, the gap in r²SCAN of a compound with moments on an open d shell can be several times too narrow."]}, "run_times": {"this_property": ["Drawing of randomly displaced supercells: 3 s on 4 vCPUs (AMD EPYC).", "r²SCAN single point, 82 runs (spin-polarised): from 18 s (90 atoms, 4 k-points) to 89 s (90 atoms, 12 k-points) on 16 vCPUs (AMD EPYC), summing to 55 min.", "PBEsol+U single point, 4 runs (18 atoms, spin-polarised): from 9 s (24 k-points, light settings) to 24 s (48 k-points) on 4 vCPUs (AMD EPYC), summing to 68 s.", "PBEsol+U single point (18 atoms, 160 k-points, spin-polarised): 14 s on 16 vCPUs (AMD EPYC).", "PBEsol+U search for the lowest filling of the orbitals, 2 runs (18 atoms, spin-polarised, light settings): 8 s (18 k-points) and 12 s (12 k-points) on 4 vCPUs (AMD EPYC).", "PBEsol+U relaxation (18 atoms, 48 k-points, spin-polarised, 6 steps): 19 s on 16 vCPUs (AMD EPYC).", "PBEsol+U single point with band energies, 4 runs (18 atoms, 160 k-points, spin-polarised): from 20 s (bands at 15 k-points) to 49 s (bands at 155 k-points) on 16 vCPUs (AMD EPYC), summing to 2.0 min.", "PBEsol+U DFPT permittivity and Born charges with their ground state (18 atoms, 100 k-points, further k-points of its own for the field's response, spin-polarised): 87 s on 16 vCPUs (AMD EPYC).", "phono3py and FourPhonon, phonon Boltzmann transport with three-phonon scattering and randomly sampled four-phonon processes, after a fit of force constants to given forces (9 atoms, 1,430 three-phonon q-points): 6.5 min on 16 vCPUs (AMD EPYC).", "Together these used 18 vCPU-hours."]}}